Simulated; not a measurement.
{"formula": "Sr2La2O5", "space_group": "Cmce", "property": "dielectric response", "method": {"name": "r²SCAN perturbation theory, at 0 K", "program": "dft", "known_error": "In our tests against measurements, in r²SCAN, electronic permittivities of main-group and closed-shell compounds were typically 4% too high (65 crystals), and static ones from 20 to 40 were 16% off (20, mostly measured at room temperature)."}, "notes": ["The indices and the reflectance, at normal incidence, hold well below the gap and above the vibrations, and the polarisability is by Clausius and Mossotti's relation. A single permittivity is a mean over directions, and the single index and the reflectance follow from the mean electronic permittivity. The principal indices are listed lowest first, and the birefringence is their spread.", "Tensors have x along a and y in the plane of a and b, and a Born tensor is that of the atom at its site's listed position, with a row for each direction of the field. An element's sites are numbered in the structure's order.", "The listed frequencies are harmonic, at Γ and transverse, with each degenerate set given once. Stability away from Γ wasn't calculated.", "The remaining notes are on the crystal's structure and ground state.", "The gap in r²SCAN is typically 20 to 30% too narrow, by our tests."], "values": {"static_permittivity": 30.1, "electronic_permittivity": 4.23, "ionic_permittivity": 25.9, "refractive_index": 2.06, "principal_refractive_indices": [2.009, 2.075, 2.084], "birefringence": 0.074, "reflectance_below_the_gap": 0.119, "electronic_polarisability_Å3_per_formula_unit": 17.8, "static_permittivity_tensor": [[19.5, 0, 0], [0, 35.5, 0], [0, 0, 35.4]], "electronic_permittivity_tensor": [[4.04, 0, 0], [0, 4.34, 0], [0, 0, 4.31]], "born_charges_e": [{"site": "Sr", "mean": 2.52, "tensor": [[3.12, 0, 0], [0, 2.26, 0.11], [0, 0.08, 2.17]]}, {"site": "La", "mean": 3.9, "tensor": [[3.18, 0, 0], [0, 4.21, 0.12], [0, 0.11, 4.32]]}, {"site": "O1", "mean": -2.64, "tensor": [[-1.93, 0, 0], [0, -3.0, 0.11], [0, -0.1, -2.99]]}, {"site": "O2", "mean": -2.55, "tensor": [[-2.67, 0.23, -0.24], [0.23, -2.48, 0.17], [-0.24, 0.2, -2.5]]}], "infrared_active_frequencies_cm-1": [76, 100, 103, 132, 152, 153, 168, 176, 183, 187, 195, 223, 262, 301, 311, 348, 350, 376, 442, 488, 488], "permittivity_that_each_adds": [0.1, 0.23, 0.64, 1.15, 8.75, 8.38, 0.23, 0.13, 0.0, 3.99, 0.02, 0.07, 0.29, 0.5, 0.24, 0.81, 0.04, 0.0, 0.16, 0.09, 0.1], "other_optical_frequencies_cm-1": [61, 73, 91, 105, 106, 120, 128, 140, 141, 148, 148, 161, 177, 181, 206, 212, 219, 231, 252, 268, 269, 290, 297, 324, 354, 375, 380, 456, 501, 516], "highest_polar_longitudinal_frequency_cm-1": 553}, "structure": {"cell": {"a": 12.277, "b": 6.821, "c": 6.858}, "sites": [["Sr", "8d", 0.2063, 0, 0], ["La", "8f", 0, 0.1673, 0.667], ["O", "4a", 0, 0, 0], ["O", "16g", 0.13, 0.1585, 0.3481]], "relaxed_in": "r²SCAN", "starting_structure": "a calculated one from the Alexandria database"}, "ground_state": {"method": "r²SCAN", "program": "dft", "energy_above_hull_meV_per_atom": 60, "magnetic_order": "none"}, "notes_on_the_results": {"notes": ["Of the 25.9 that the ions add to the mean permittivity, 8.75 comes from the vibration at 152 cm⁻¹ (kinetic energy 83% O and 17% La), 8.38 from that at 153 cm⁻¹ (74% O and 20% La) and 3.99 from that at 187 cm⁻¹ (90% O). The lowest vibration that adds 0.1 or more is at 100 cm⁻¹ (64% Sr and 35% La), and adds 0.23. The polar vibrations' mean frequency, weighted by what each adds and taken over inverse squares, is 158 cm⁻¹.", "The lowest optical vibration's kinetic energy is 76% Sr and 22% La, and the highest one's 96% O.", "The structure's symmetry forbids piezoelectricity."]}, "run_times": {"this_property": ["r²SCAN DFPT Γ-point phonons, permittivity and Born charges with their ground state (18 atoms, 36 k-points, further k-points of its own for the field's response): 26 s on 16 vCPUs (AMD EPYC)."]}}